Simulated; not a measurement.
{"stack_from_the_bottom_up": "Cu(111) | about 12 F atoms per nm² | Cu(111)", "subject": "The electrical resistance and the adhesion of a join that holds foreign atoms, such as an etch, a precursor or the air leaves, as at the floor of a via in a chip's wiring.", "series": ["Conductors on both sides of about 12 F atoms per nm² (what changes is the conductor)", "F between two crystals of Cu(111) (what changes is its amount)", "About 12 foreign atoms per nm² between two crystals of Cu(111) (what changes is their element)"], "method": {"structure": "Plane-wave PAW r²SCAN in our DFT code, at 0 K, with a smooth cutoff centred on 570 eV and no spin–orbit coupling. The slab has 128 atoms and 66 Å², with vacuum beyond it and a dipole correction. Its crystals share one plane lattice, at which each bulk was relaxed along the normal. Each lead's outer planes keep that bulk's spacing, and the upper ones move as one block. The rest was relaxed with 12 k-points in the plane and 0.2 eV of Gaussian smearing, without spin.", "search": "The learned potentials PET-MAD-XS and PET-MAD proposed forms, in 720 relaxations and short anneals. Those varied each crystal's translation and twin, the foreign atoms' places, and the number of each lead's atoms at its face (by whole formula units), which come from or go to its bulk. 4 of 4 independent searches ended within 0.01 J/m² of PET-MAD's lowest. r²SCAN relaxed 15 forms, and the lowest that kept both leads' crystals whole is given. The faces, their orientation and the repeat were chosen, and the foreign atoms were kept at the join and from forming a gas's molecules, so their loss wasn't tried.", "resistance": "Landauer transmission at zero bias between two semi-infinite perfect crystals, from plane-wave PAW DFT in our DFT code, in r²SCAN, PBEsol and LAK (the meta-GGA of Lebeda, Aschebrock and Kümmel), all on one structure. The junction's potential comes from a slab of 248 atoms, with about 15 Å or more of each crystal, k-points that span 38 Å or more, a Gaussian smearing of 0.1 eV and no search for lower electronic states. Each crystal's potential comes from a bulk run of its own. The plane waves fade out smoothly around 570 eV in r²SCAN, 510 eV in PBEsol and 570 eV in LAK. The conductance per area, G, is averaged over the electrons' energies at 300 K, with the atoms at rest, and is summed over 74 inequivalent k-points in r²SCAN, on a fixed mesh of 12×12. With G₁ and G₂ the perfect crystals' ballistic conductances, the specific resistance is 1/G − (1/G₁ + 1/G₂)/2, a formula that takes the arriving electrons' directions to be randomised. 1 fΩ m² is 10⁻¹⁵ Ω m².", "adhesion": "The work of separation is the least that was found for a cut at the join, with the foreign atoms free to take any place on either face, so a fast crack may need more. The leads' atoms only relax after each such move, though that can rebuild a face. None comes from or goes to the bulk on parting, so the faces keep any vacancies of the join. The potentials relaxed 705 partings, and r²SCAN their best 6. Those came from two independent searches, whose works agreed within 0.01 J/m². They tried other places for the foreign atoms only in cuts that ran among them or within about a plane of the nearest, though then from any depth, and only relaxed the other cuts. Each half keeps the stack's plane lattice, and was shaken and relaxed by r²SCAN, with no other search for reconstructions. The energies are single points with 28 k-points and 0.15 eV of smearing, extrapolated to none, each with a search for lower electronic states, which tries other magnetic orders in r²SCAN only. PBEsol and RPBE use r²SCAN's structures, scaled evenly to their own mean volume of the two leads."}, "checks_and_errors": {"resistance": "This method missed its lab check. On sharp joins of 27 pairs of elemental metals, the main method differed from the resistances measured in cold, mostly sputtered multilayers by a factor of 1.8 on average, with 16 too high, and several off by over threefold. A magnet counted by a quarter of the sum of its two spins' resistances. Without the 4 pairs that mix most in those samples the mean factor was 1.6. Where two pairs' measurements differ by over 75%, it ordered them rightly 83% of the time. Through a layer of h-BN it was many orders of magnitude under the one measurement, whose transferred sheet may not have been in clean contact. We found no usable measurement for a conducting liner, a residue or a compound's join. As a second code, SIESTA with TBtrans repeated 88 of our smaller junctions in PBEsol, on the same structures and by the same formula. Of those, 53 had a liner or residue, and 81 were drawn at random. It gave no result on 2 more. It hadn't finished 2 more. Our DFT code's whole resistance differed from SIESTA's by a median 1.9%, and by at most 17%.", "adhesion": "Works of adhesion missed our lab check, on 12 similar pairs, nearly all with Cu. Clean cells at 0 K differed from the measurements, most of which were made hot, by 99% of their size on average (10 too high).", "our_tests_of_these_stacks": "In 12 stacks, longer leads with refined k-points moved the resistance by under 4%, but by 9% through graphene. In eight, denser k-points moved the work by under 1%. The structure is far less sure. Nearly tied forms have differed twofold in resistance. In ten such joins a repeat of 1.6 to 2 times the area, with nearly the same amount, changed the resistance by a median 11% and by up to 33%. It changed the work by a median 11% and by up to 43%, except that the weakest join's doubled. Those changes include any misses of the searches. In 12 drawn at random, a search of twice the effort from another seed ended over 0.01 J/m² lower twice and higher twice, by up to 0.09 J/m² (about 4% of a typical work). ", "limits": "A join with foreign atoms is in the lowest form that was found with the conductors' faces free to rearrange, and not as a process would leave it. Leads of one conductor are aligned or twinned, so their clean join has no ordinary grain boundary and little or no resistance, whereas two conductors' has its own. The repeat is too small for wide islands. Semilocal functionals can make an oxide or a halide conduct too well."}, "layers_in_r²SCAN": {"lower Cu": {"crystal": "fcc", "surface_cells": 12, "principal_strains_in_the_plane_percent": [0.0, 0.0], "strain_along_the_normal_percent": 0.0}, "F": {"atoms": {"F": 8}, "atoms_per_nm2": 12.0, "range_of_their_heights_A": 0.39}, "upper Cu": {"crystal": "fcc", "surface_cells": 12, "principal_strains_in_the_plane_percent": [0.0, 0.0], "strain_along_the_normal_percent": 0.0, "least_angle_between_its_closest_rows_and_those_of_the_crystal_below_deg": 0, "orientation": "the lower lead's"}, "the_conductor's_atoms_at_the_join_beyond_two_perfect_faces": 0}, "resistance": {"by_method": {"r²SCAN": {"specific_resistance_fOhm_m2": 7.28, "conductance_per_fOhm_m2": 0.1223, "perfect_crystal's_ballistic_conductance_per_fOhm_m2": 1.12, "percent_of_channels_reflected": 89.0, "change_in_the_resistance_on_every_other_k_point_percent": 0.3}, "PBEsol": {"specific_resistance_fOhm_m2": 5.75, "conductance_per_fOhm_m2": 0.1505, "perfect_crystal's_ballistic_conductance_per_fOhm_m2": 1.11, "percent_of_channels_reflected": 86.5, "change_in_the_resistance_on_every_other_k_point_percent": 0.4}, "LAK": {"specific_resistance_fOhm_m2": 8.0, "conductance_per_fOhm_m2": 0.1124, "perfect_crystal's_ballistic_conductance_per_fOhm_m2": 1.12, "percent_of_channels_reflected": 89.9, "change_in_the_resistance_on_every_other_k_point_percent": 0.0}}, "range_across_methods_as_percent_of_their_mean": 32.1, "what_it_adds_to_a_via_of_10_by_10_nm_in_r²SCAN_ohm": 72.8}, "adhesion": {"the weakest cut": {"work_of_separation_J_m2": {"r²SCAN": 0.87, "PBEsol": 0.69, "RPBE": 0.22}, "F_atoms_on_each_half": {"lower": 4, "upper": 4}, "outer_layers_of_each_relaxed_half_ending_at_its_face": {"lower": "12 Cu / 12 Cu / 4 F", "upper": "12 Cu / 12 Cu / 4 F"}, "work_functions_of_the_parted_faces_in_r²SCAN_eV": {"lower half": 5.95, "upper half": 5.94}}}, "other_low_forms": [{"upper_lead's_orientation": "turned by 180° about the normal from the given form's", "r²SCAN_energy_over_the_given_form_J_m2": 0.01, "r²SCAN_specific_resistance_fOhm_m2": 7.69}, {"upper_lead's_orientation": "turned by 180° about the normal from the given form's", "r²SCAN_energy_over_the_given_form_J_m2": 0.01, "r²SCAN_specific_resistance_fOhm_m2": 7.68}], "bonds_and_charges_in_r²SCAN": {"F": {"its_atoms": {"F": {"atoms": 8, "mean_bader_charge_e": -0.75}}, "their_neighbours": {"F-F": {"shortest_A": 2.9}, "F-Cu": {"shortest_A": 2.01, "within_2.27_A": {"for_each_atom": 3.0, "mean_A": 2.14}}}, "the_leads'_atoms_that_it_touches_beyond_that_range": {"Cu": {"atoms": 24, "mean_bader_charge_e": 0.22}}}, "the leads' deeper relaxed planes": {"lower Cu": {"Cu": {"atoms": 24, "mean_bader_charge_e": 0.02}}, "upper Cu": {"Cu": {"atoms": 24, "mean_bader_charge_e": 0.02}}}, "net_bader_charge_e_per_nm2": {"F": -9.0}}, "notes": ["From the bottom up, the repeat's layers of atoms around the F are 12 Cu / 12 Cu / 8 F / 12 Cu / 12 Cu, with 2.0, 1.8, 1.8 and 2.0 Å between their mean heights. One plane there is crossed by no bond of under 2.91 Å between the leads' atoms."], "structure": {"about": "The relaxed slab. Its first 24 atoms and its next 24 are perfect crystal, which the lower and the upper lead continue.", "cell_A": [[8.7591, 0.0, 0.0], [-4.3796, 7.5856, 0.0], [0.0, 0.0, 34.0]], "atoms_A": [["Cu", -2.92, 5.057, 8.565], ["Cu", 1.46, 0.0, 8.565], ["Cu", 1.46, 2.529, 8.565], ["Cu", 1.46, 5.057, 8.565], ["Cu", 5.839, 0.0, 8.565], ["Cu", 5.839, 2.529, 8.565], ["Cu", -0.73, 3.793, 8.565], ["Cu", -0.73, 6.321, 8.565], ["Cu", 3.65, 1.264, 8.565], ["Cu", 3.65, 3.793, 8.565], ["Cu", 3.65, 6.321, 8.565], ["Cu", -0.73, 1.264, 8.565], ["Cu", -3.65, 6.321, 6.5], ["Cu", 0.73, 1.264, 6.5], ["Cu", 0.73, 3.793, 6.5], ["Cu", 0.73, 6.321, 6.5], ["Cu", 5.109, 1.264, 6.5], ["Cu", 5.109, 3.793, 6.5], ["Cu", -1.46, 5.057, 6.5], ["Cu", 2.92, 0.0, 6.5], ["Cu", 2.92, 2.529, 6.5], ["Cu", 2.92, 5.057, 6.5], ["Cu", 7.299, 0.0, 6.5], ["Cu", -1.46, 2.529, 6.5], ["Cu", 2.185, 3.806, 24.462], ["Cu", 2.185, 6.335, 24.462], ["Cu", 6.565, 1.278, 24.462], ["Cu", -2.194, 3.806, 24.462], ["Cu", -2.194, 6.335, 24.462], ["Cu", 2.185, 1.278, 24.462], ["Cu", 4.375, 2.542, 24.462], ["Cu", 4.375, 5.071, 24.462], ["Cu", -0.004, 0.013, 24.462], ["Cu", -0.004, 2.542, 24.462], ["Cu", -0.004, 5.071, 24.462], ["Cu", 4.375, 0.013, 24.462], ["Cu", 2.915, 2.542, 26.527], ["Cu", 2.915, 5.071, 26.527], ["Cu", 7.295, 0.013, 26.527], ["Cu", -1.464, 2.542, 26.527], ["Cu", -1.464, 5.071, 26.527], ["Cu", 2.915, 0.013, 26.527], ["Cu", 5.105, 1.278, 26.527], ["Cu", 5.105, 3.806, 26.527], ["Cu", -3.654, 6.335, 26.527], ["Cu", 0.726, 1.278, 26.527], ["Cu", 0.726, 3.806, 26.527], ["Cu", 0.726, 6.335, 26.527], ["Cu", -0.697, 1.264, 14.714], ["Cu", -0.725, 3.795, 14.694], ["Cu", -0.696, 6.324, 14.714], ["Cu", 3.675, 1.278, 14.694], ["Cu", 3.703, 3.795, 14.711], ["Cu", 3.675, 6.311, 14.693], ["Cu", 1.475, 0.012, 14.708], ["Cu", 1.471, 2.518, 14.713], ["Cu", 1.471, 5.07, 14.712], ["Cu", 1.475, 7.576, 14.709], ["Cu", 5.84, 2.56, 14.71], ["Cu", 5.84, 5.029, 14.71], ["Cu", -1.435, 2.526, 12.68], ["Cu", -1.435, 5.062, 12.68], ["Cu", 2.939, 0.0, 12.689], ["Cu", 2.932, 2.526, 12.679], ["Cu", 2.933, 5.062, 12.679], ["Cu", 7.318, 0.002, 12.69], ["Cu", 0.749, 1.266, 12.7], ["Cu", 0.748, 3.793, 12.69], ["Cu", 0.749, 6.322, 12.7], ["Cu", 5.128, 1.259, 12.678], ["Cu", 5.128, 3.794, 12.703], ["Cu", -3.632, 6.328, 12.678], ["Cu", -2.181, 3.793, 10.625], ["Cu", -2.177, 6.322, 10.622], ["Cu", 2.199, 1.262, 10.619], ["Cu", 2.202, 3.793, 10.623], ["Cu", 2.199, 6.325, 10.619], ["Cu", 6.582, 1.265, 10.622], ["Cu", 0.017, 2.528, 10.618], ["Cu", 0.016, 5.058, 10.618], ["Cu", 4.391, -0.003, 10.619], ["Cu", 4.393, 2.531, 10.625], ["Cu", 4.393, 5.056, 10.625], ["Cu", 0.011, 0.004, 10.619], ["Cu", 4.362, 0.003, 18.318], ["Cu", 4.376, 2.572, 18.316], ["Cu", 4.376, 5.041, 18.316], ["Cu", -0.018, 0.025, 18.317], ["Cu", -0.014, 2.531, 18.314], ["Cu", -0.014, 5.083, 18.313], ["Cu", 2.154, 6.337, 18.313], ["Cu", 6.54, 1.29, 18.333], ["Cu", 6.513, 3.807, 18.315], ["Cu", -2.219, 6.324, 18.333], ["Cu", 2.154, 1.277, 18.313], ["Cu", 2.181, 3.807, 18.332], ["Cu", 0.708, 6.335, 20.327], ["Cu", 5.088, 1.273, 20.349], ["Cu", 5.088, 3.807, 20.324], ["Cu", 5.088, 6.341, 20.348], ["Cu", 0.707, 1.279, 20.327], ["Cu", 0.708, 3.807, 20.336], ["Cu", 2.892, 5.074, 20.347], ["Cu", 7.277, 0.013, 20.337], ["Cu", 7.283, 2.539, 20.347], ["Cu", -1.476, 5.075, 20.347], ["Cu", 2.897, 0.015, 20.338], ["Cu", 2.892, 2.539, 20.347], ["Cu", 1.439, 5.072, 22.408], ["Cu", 5.824, 0.01, 22.408], ["Cu", 5.822, 2.544, 22.402], ["Cu", 5.822, 5.069, 22.402], ["Cu", 1.445, 0.018, 22.408], ["Cu", 1.439, 2.542, 22.408], ["Cu", 3.637, 3.807, 22.402], ["Cu", 3.634, 6.335, 22.404], ["Cu", -0.743, 1.275, 22.408], ["Cu", -0.746, 3.807, 22.404], ["Cu", -0.743, 6.338, 22.408], ["Cu", 3.634, 1.278, 22.404], ["F", -2.209, 6.3, 16.319], ["F", 0.727, 1.282, 16.512], ["F", 0.727, 6.321, 16.511], ["F", -0.779, 3.802, 16.709], ["F", 3.664, 6.301, 16.707], ["F", 2.235, 3.8, 16.318], ["F", 6.552, 1.3, 16.319], ["F", 3.664, 1.303, 16.708]]}, "run_times": ["r²SCAN relaxation of a bulk crystal, in our DFT code (1 atoms): 6 s on 8 vCPUs (AMD EPYC).", "r²SCAN relaxation of the bulk crystals on their common plane lattice, in our DFT code (1 atoms): 7 s on 16 vCPUs (AMD EPYC).", "search for the stack's forms with the learned potentials PET-MAD-XS and PET-MAD, 4 runs (128 atoms): 1,366 to 1,741 s each on 16 vCPUs (AMD EPYC).", "r²SCAN relaxation of the stack, in our DFT code, 15 runs (126 to 129 atoms): 21 to 31 s each on one H200.", "r²SCAN single point of a strained bulk crystal, in our DFT code (1 atoms): 14 s on 16 vCPUs (AMD EPYC).", "r²SCAN single point, in our DFT code, 5 runs (64 to 128 atoms): 36 to 80 s each on one H200.", "search for the weakest cut with the learned potentials PET-MAD-XS and PET-MAD, 2 runs (128 atoms): 159 to 195 s each on 16 vCPUs (Intel Xeon).", "r²SCAN relaxation of one of the parted halves, in our DFT code, 12 runs (63 to 65 atoms): 9 to 15 s each on one H200.", "PBEsol relaxation of a bulk crystal, in our DFT code (1 atoms): 5 s on 8 vCPUs (AMD EPYC).", "PBEsol single point, in our DFT code, 2 runs (64 to 128 atoms): 18 to 33 s each on one H200.", "RPBE relaxation of a bulk crystal, in our DFT code (1 atoms): 5 s on 8 vCPUs (AMD EPYC).", "RPBE single point, in our DFT code, 3 runs (64 to 128 atoms): 21 to 40 s each on one H200.", "PBEsol single point, in our DFT code (64 atoms): 19 s on one H100.", "r²SCAN transmission in our DFT code, 3 runs (248 atoms): 107 to 125 s each on one H200.", "PBEsol transmission in our DFT code (248 atoms): 97 s on one H200.", "LAK transmission in our DFT code (248 atoms): 113 s on one H200."]}